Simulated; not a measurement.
{"formula": "Ba2CaPt9", "space_group": "R-3m", "property": "plasma frequency and Fermi velocity", "method": {"name": "r²SCAN", "program": "The DFT code and BoltzTraP2 26.3.1", "known_error": "In our tests on 28 metals, its plasma frequencies missed the measured ones by 13% in the median and were mostly too high, most of all in the magnets Fe and FeSn, at 1.7 and 2.6 times the measured."}, "notes": ["BoltzTraP2 interpolated the bands from 663 irreducible k-points. The sums over the Fermi surface are at 300 K, without spin–orbit coupling. The plasma frequency is Drude's, unscreened. All electrons are taken to have one mean free path λ, which isn't calculated. Correlations that make electrons heavier are left out."], "structure": {"cell": {"a": 5.499, "c": 27.158}, "sites": [["Ba", "6c", 0, 0, 0.1406], ["Ca", "3a", 0, 0, 0], ["Pt", "3b", 0, 0, 0.5], ["Pt", "6c", 0, 0, 0.3321], ["Pt", "18h", 0.1662, 0.8338, 0.2533]], "relaxed_in": "r²SCAN", "starting_structure": "a calculated one from the Alexandria database"}, "values": {"plasma_frequency_eV": 2.98, "rms_fermi_velocity_1e5_m_per_s": 3.29, "resistivity_times_mean_free_path_1e-16_ohm_m2": 21.4, "lowest_plasma_frequency_eV": 2.29, "highest_plasma_frequency_eV": 3.27, "resistivity_times_mean_free_path_along_best_axis_1e-16_ohm_m2": 19.0, "resistivity_times_mean_free_path_along_worst_axis_1e-16_ohm_m2": 28.8}, "ground_state": {"method": "r²SCAN", "program": "dft", "energy_above_hull_meV_per_atom": 61, "magnetic_order": "none"}, "notes_on_the_results": {"notes": ["The plasma frequency is 3.27 eV in the ab plane and 2.29 along c, with a root mean square of 2.98. On their own k-mesh, these sums have 0.62 states per eV and atom at the Fermi level.", "The resistivity times λ is 19.0 × 10⁻¹⁶ Ω m² in the ab plane and 28.8 along c, with a harmonic mean of 21.4."]}, "run_times": {"this_property": ["r²SCAN single point with band energies (12 atoms, 196 k-points, bands at 42 k-points): 54 s on 4 vCPUs (Intel Xeon).", "r²SCAN single point with band energies, 6 runs (12 atoms, 196 k-points): from 17 s (bands at 98 k-points) to 55 s (bands at 320 k-points) on 16 vCPUs (Intel Xeon), summing to 3.5 min.", "BoltzTraP2, band interpolation and Boltzmann transport, 4 runs (12 atoms, 7 bands): from 3 s (42 irreducible k-points) to 5 s (663 irreducible k-points) on 4 vCPUs (AMD EPYC), summing to 15 s.", "Together these used 61 vCPU-minutes."]}}